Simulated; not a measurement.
{"formula": "MgTa2O6", "space_group": "Pbcn", "property": "point defect", "of": {"defect": "Li on Mg's site"}, "method": {"name": "DD-RSH-CAM supercell at one k-point, with the atoms held where r²SCAN left them after a search in PBEsol, and corrected for its size", "program": "VASP 6.6.1, with our DFT code for the band gap and the permittivities, and pydefect 0.10.1 for the correction", "known_error": "Four deep acceptors' levels were 0.4 to 1.2 eV deeper than measured."}, "notes": ["Charges from +1 to −1 were calculated, in a supercell of 144 atoms whose images lie 11.4 Å apart. There, at one mean-value k-point, away from Γ, VASP relaxed ten defect structures with PBEsol, and then, with r²SCAN, the best at each charge that the defect held. A relaxation stops, often at its first step in the second functional, once it is predicted to gain under 4 meV more in the first or 8 meV in the second, and that gain is counted. One that runs out of steps may have up to 50 meV left. The size correction (after Kumagai and Oba) uses a static permittivity of 12 to 24 by axis.", "This Li has no valence electron left to give once the defect's charge is −1, so at +1 the further holes are on the host's atoms. Only the nearest neighbours are listed, so longer bonds may be left out.", "The remaining notes are on the crystal's structure and ground state.", "In a wide-gap oxide of Ti, V, Nb, Ta, Mo or W, the gap in r²SCAN is typically 0 to 15% below the measured edge of absorption, by our tests."], "caution": "Some of these results are doubtful; see the notes after them.", "values": {"host_band_gap_eV": 7.14, "stable_charges": [1, 0, -1], "further_charges_may_be_stable": true, "transition_levels": [{"charges": "+1/0", "above_valence_band_eV": 0.5, "below_conduction_band_eV": 6.63}, {"charges": "0/-1", "above_valence_band_eV": 1.86, "below_conduction_band_eV": 5.27}]}, "structure": {"cell": {"a": 14.19, "b": 5.713, "c": 5.038}, "sites": [["Mg", "4c", 0, 0.1606, 0.25], ["Ta", "8d", 0.1598, 0.3215, 0.7424], ["O", "8d", 0.0793, 0.1155, 0.5902], ["O", "8d", 0.0962, 0.3952, 0.0712], ["O", "8d", 0.2442, 0.3745, 0.4176]], "relaxed_in": "r²SCAN", "starting_structure": "a guess, made by putting other elements into another crystal's structure, and relaxing or resizing it with learned potentials"}, "ground_state": {"method": "r²SCAN", "program": "our DFT code", "energy_above_hull_meV_per_atom": 0, "magnetic_order": "none"}, "notes_on_the_results": {"notes": ["VASP then ran DD-RSH-CAM on four of the defect's structures and on the perfect cell, with the atoms held. Those are the states that were stable in r²SCAN or might become so, and the hybrid hasn't tested any other charge. The valence-band top is the perfect cell's highest level, moved by r²SCAN's step from its k-point to the true top, and the gap of 7.1 eV is DD-RSH-CAM's by our DFT code. These values leave out spin–orbit coupling, which narrows the ground state's gap by 0.03 eV. DD-RSH-CAM's share of exact exchange falls from 100% at short range to 24% at long range, which is the inverse of the crystal's electronic permittivity, and is half way between at 0.3 Å. Where a band edge is made of d levels whose shell isn't full, DD-RSH-CAM's gap can be far too wide: by 1 to 3 eV in the monoxides from MnO to NiO (Liu et al., 2020, J. Phys.: Condens. Matter 32, 015502). In our tests it is 0.7 eV too wide in TiO₂, whose shell is empty, and in LiCoO₂, whose cobalt has no moment, it is 6.5 eV where HSE06 gives 4.2.", "As the Fermi level rises through the gap, the defect's charge goes from +1 to 0, then −1. (+1/0) lies 0.50 eV above the valence-band top and 6.63 eV below the conduction-band bottom. (0/−1) lies 1.86 eV above the valence-band top and 5.27 eV below the conduction-band bottom.", "Counting from the valence-band top, the study from r²SCAN's energies, in HSE06's gap of 5.8 eV, has (0/−1) at 0.89 eV. That puts (0/−1) 4.87 eV below HSE06's conduction-band bottom. That study's energy at a charge of 0 isn't plain r²SCAN's, whose self-interaction tends to spread a carrier. The trapped hole's energy is taken from its orbital, as calculated in the same structure without that carrier.", "At a charge of −1, it has 6 O at 2.10 to 2.16 Å, where Mg had 6 O at 2.07 to 2.11 Å. At a charge of 0, with one unpaired electron and 78% of the atoms' spin on one O, it has 6 O at 2.00 to 2.20 Å, where Mg had 6 O at 2.07 to 2.11 Å. At a charge of +1, it has 4 O at 1.88 to 2.00 Å, where Mg had 6 O at 2.07 to 2.11 Å (of which 2 O are now 2.41 to 2.60 Å away), and lies 0.5 Å off the site, and one O atom has moved 1.3 Å off its site, and two O have formed a bond of 1.43 Å.", "At a charge of 0, DD-RSH-CAM leaves a force of 1.9 eV/Å, net of any in the perfect cell, on an atom, so that state might gain up to some tenths of an eV by relaxing. With self-interaction taken out, the study in r²SCAN traps a hole 0.89 eV from the valence-band top, at a charge of 0. Methods can differ by half an eV or more on such a carrier, even on one structure.", "No starting structure put a second hole into the first one's distortion, so a state with two may lie lower than any here, which would deepen its level or add one.", "In the study in r²SCAN, the last hole at a charge of +1 is bound hardly more deeply, if at all, than one that traps itself in the perfect crystal, which gains 0.69 eV with its self-interaction avoided. So it may belong or pass to the host, and that charge may not be stable."]}, "run_times": {"this_property": ["Our DFT code, r²SCAN DFPT permittivity and Born charges with their ground state (36 atoms, 24 k-points, further k-points of its own for the field's response): 24 s on 16 vCPUs (AMD EPYC).", "Our DFT code, RPA@r²SCAN dielectric matrix at one q-point with its ground state (36 atoms, 2 k-points, 1,704 empty bands, 150 eV screening cutoff): 2.1 min on 16 vCPUs (Intel Xeon).", "Our DFT code, DD-RSH-CAM single point (36 atoms, 18 k-points): 5.5 min on 16 vCPUs (Intel Xeon).", "Our DFT code, DD-RSH-CAM's screened stand-in single point with band energies (36 atoms, 18 k-points, bands at 2 k-points): 3.7 min on 16 vCPUs (Intel Xeon).", "Our DFT code, r²SCAN single point (36 atoms, 24 k-points): 12 s on 4 vCPUs (Intel Xeon).", "Our DFT code, HSE06 single point with band energies (36 atoms, 18 k-points, bands at 2 k-points): 74 s on 16 vCPUs (AMD EPYC).", "Our DFT code, r²SCAN single point with band energies (36 atoms, 50 k-points, bands at 4 k-points): 5 s on 16 vCPUs (AMD EPYC).", "Our DFT code, r²SCAN DFPT Γ-point phonons, permittivity and Born charges with their ground state (36 atoms, 24 k-points, further k-points of its own for the field's response): 77 s on 16 vCPUs (AMD EPYC).", "pydefect, finite-size charge corrections, 16 runs: 1 to 2 s each on 4 vCPUs, summing to 30 s.", "Its runs, timed or not, include those on the perfect crystal, and the semilocal search for the defect's structures."]}}